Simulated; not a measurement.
{"formula": "Zr4Co3Ir", "space_group": "Pmmm", "property": "magnetocrystalline anisotropy and orbital moments", "method": {"name": "r²SCAN with spin–orbit coupling, in the projected form, by second variation, summed by tetrahedra", "program": "dft", "known_error": "On 20 ferromagnetic metals in our tests, given their measured structures and orders, it had the measured easy direction for 16 and the anisotropy constant within a factor of two for 10, but another order can reverse its sign. r²SCAN has no unique form for spins that can tilt. On 60 random magnets with small cells, in the DFT code but with smearing, older PAW data and coarser k-meshes, the spin–orbit part in its multicollinear form, which we trust less, differed from the projected form's by a median of 21%, and had the other sign for 6. In the projected form, second variation came within 10% of self-consistent runs for 56 of the 58 of those that had both."}, "notes": ["The anisotropy field is 2K/M, the magnetic hardness is √(K/μ₀M²), and the bound on the energy product is for a coercivity as large as that field.", "With so heavy an element, second variation can be a third off a self-consistent result.", "The anisotropy is for 0 K, and includes the dipolar energy. We haven't tested the orbital moments against measurements.", "An element's sites are numbered as they come in the structure.", "The remaining notes are on the crystal's structure and ground state.", "r²SCAN can give a metal moments that are too large, or that the real one lacks, and can choose the wrong order."], "structure": {"cell": {"a": 3.244, "b": 4.567, "c": 9.14}, "sites": [["Zr", "1a", 0, 0, 0], ["Zr", "1c", 0, 0, 0.5], ["Zr", "2r", 0, 0.5, 0.2443], ["Co", "1f", 0.5, 0.5, 0], ["Co", "2s", 0.5, 0, 0.2491], ["Ir", "1h", 0.5, 0.5, 0.5]], "relaxed_in": "r²SCAN", "starting_structure": "a calculated one from the Alexandria database"}, "values": {"anisotropy_constant_MJ_per_m3": 1.18, "anisotropy_energy_meV_per_magnetic_atom": 0.33, "easy_axis": "a", "hard_axis": "c", "direction_is_clear_of_the_k_point_error": true, "anisotropy_field_T": 9.0, "magnetic_hardness_parameter": 3.7, "bound_on_the_energy_product_kJ_per_m3": 22, "spin_magnetisation_T": 0.33, "orbital_moments_μB": {"spins along a": {"Zr1": -0.012, "Zr2": -0.026, "Zr3": -0.02, "Co1": 0.056, "Co2": 0.056, "Ir": 0.027}, "spins along b": {"Zr1": -0.008, "Zr2": -0.01, "Zr3": -0.007, "Co1": 0.058, "Co2": 0.054, "Ir": 0.028}}}, "ground_state": {"method": "r²SCAN", "program": "dft", "energy_above_hull_meV_per_atom": 0, "magnetic_order": "ferromagnetic"}, "notes_on_the_results": {"notes": ["Spin–orbit coupling is added to the collinear state by second variation. In r²SCAN the spin moments within atomic spheres are Zr1 −0.15, Zr2 −0.05, Zr3 −0.11, Co1 1.57, Co2 1.61, Ir 0.18 μB.", "The easiest direction is a. Spins along b cost 0.331 meV per magnetic atom more, and along c, the hardest, 0.383. The barrier between the first two is K = 1.18 MJ/m³, to within about 0.07 from the k-points and how they are summed.", "In meV per magnetic atom, the energy along b less that along a is made of +0.340 from spin–orbit coupling in second variation with smearing, −0.010 from removing the smearing and +0.002 from the dipolar fields between the atoms (without a sample's shape). Half the change in each element's spin–orbit energy is Zr −0.066, Co +0.000, Ir +0.414. That splits what two elements cause together equally between them, and would add up to the first part if second order were exact.", "Orbital moments are means over a site's atoms, projected on orthogonalised (Löwdin) atomic orbitals, in second variation, and positive where parallel to the atom's spin.", "The dipolar part is summed over the spin density of the run without spin–orbit coupling. It leaves out each atom's field on itself, taking an atom to be all the points that lie nearest to it. With touching spheres as the atoms, it would be +0.001 meV per magnetic atom, in place of +0.002.", "In its projected form, r²SCAN sees the spin density only along the direction that is being tested, so a tilt of the spins away from that direction has no exchange field.", "The finest k-mesh has 2,048 points. The directions' energies are summed on it by tetrahedra, which have no smearing but converge more slowly with the k-mesh. The density, the spin and orbital moments and the elements' shares have a Gaussian smearing of 0.1 eV. The PAW data and the cutoff, of 627 eV, are the defaults of the DFT code."]}, "run_times": {"this_property": ["r²SCAN single point (8 atoms, 256 k-points, spin-polarised): 71 s on 4 vCPUs (Intel Xeon).", "NumPy and SciPy, dipolar sum over the spin density: 8 s on 4 vCPUs (Intel Xeon).", "r²SCAN single point with force-theorem magnetic anisotropy, continued from the converged state, 2 runs (8 atoms, 256 k-points, spin-polarised): 2.7 min and 9.8 min (2,048-point k-mesh for the non-self-consistent bands) on 4 vCPUs (Intel Xeon).", "Together these used 56 vCPU-minutes."]}}